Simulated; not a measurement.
{"formula": "MgRuIn", "space_group": "Cmcm", "property": "electric field gradients and quadrupole couplings", "method": {"name": "r²SCAN", "program": "dft", "known_error": "In our tests on 74 crystals, 83 quadrupole couplings of various elements lay typically 10% from the measured ones, and within 25% four times in five, though small ones can be far off."}, "notes": ["The gradients are for atoms at rest. Vzz is the tensor's principal value of largest size. A coupling is the size of eQVzz/h, for the isotope's tabulated quadrupole moment Q (Stone, IAEA, INDC(NDS)-0833, 2021).", "Spin–orbit coupling is left out, which can move the gradients at and beside In. In our tests it moved some heavy elements' by next to nothing, and Bi's in Bi₂Se₃ by over half."], "caution": "Some of these results are doubtful; see the notes after them.", "values": {"sites": {"Mg": {"Vzz_1e21_V_per_m2": 0.47, "asymmetry": 0.3, "isotope": "25Mg", "quadrupole_coupling_size_MHz": 2.27, "highest_NQR_line_MHz": 0.67}, "Ru": {"Vzz_1e21_V_per_m2": 4.5, "asymmetry": 0.17, "isotope": "101Ru", "quadrupole_coupling_size_MHz": 50.0, "highest_NQR_line_MHz": 14.9}, "In": {"Vzz_1e21_V_per_m2": 9.19, "asymmetry": 0.45, "Vzz_axis": "along b (towards a neighbouring Mg)", "isotope": "115In", "quadrupole_coupling_size_MHz": 172, "highest_NQR_line_MHz": 28.1}}}, "structure": {"cell": {"a": 4.611, "b": 9.846, "c": 4.636}, "sites": [["Mg", "4c", 0, 0.101, 0.25], ["Ru", "4c", 0, 0.7502, 0.25], ["In", "4c", 0, 0.3954, 0.25]], "relaxed_in": "r²SCAN", "starting_structure": "a calculated one from the Alexandria database"}, "ground_state": {"method": "r²SCAN", "program": "dft", "energy_above_hull_meV_per_atom": 90, "magnetic_order": "none"}, "notes_on_the_results": {"notes": ["By Löwdin's projections, In's p orbital along the axis of Vzz holds 0.77 electrons, and the two across it 0.90 each on average. These counts move charge from anions to cations, so they compare only between sites with like neighbours, and to about 0.03 electron. In our tests an imbalance of under 0.2 electron followed the gradient poorly.", "At Mg and Ru, a coarser mesh of k-points may change the gradient by up to a quarter, or by 0.04 × 10²¹ V/m² where it is small."]}, "run_times": {"this_property": ["r²SCAN single point with electric field gradients, 2 runs (6 atoms): 18 s (3,888 k-points) and 22 s (1,890 k-points) on 16 vCPUs (Intel Xeon).", "r²SCAN single point (6 atoms, 864 k-points): 22 s on 4 vCPUs (Intel Xeon).", "Together these used 12 vCPU-minutes."]}}